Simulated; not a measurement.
{"formula": "CuVO4", "space_group": "Imma", "property": "Seebeck coefficient against doping and temperature", "of": {"carriers": "electrons"}, "method": {"name": "Boltzmann equation at a constant relaxation time, on HSE06's bands with spin–orbit coupling, as our own script fitted them to its levels and r²SCAN's", "program": "The DFT code and BoltzTraP2 26.3.1", "known_error": "In our tests on 16 doped crystals with gaps under 1 eV in r²SCAN, it missed 66 measured coefficients by 20 μV/K in the median, and nine in ten by under 70."}, "notes": ["BoltzTraP2 interpolated the bands from 292 k-points that symmetry leaves distinct, and misses further points near the edges by about 1 meV.", "Each mass is that of one parabolic band with as many electrons and the same conductivity or Seebeck coefficient.", "While one sign of carrier conducts, the coefficient depends on how the relaxation time changes with energy, and not on its length. The second set of values has scattering in proportion to the density of states, which in doped crystals missed measurements by more, nearly always falling short, and sometimes had the wrong sign.", "Doping only moves the Fermi level in the static crystal's bands, which is crude at 10²¹ per cm³. Phonon drag and polarons are left out, and whether the crystal can be so doped or so heated isn't calculated."], "caution": "Some of these results are doubtful; see the notes after them.", "values": {"net_doping_per_cm3": [1e+18, 1e+19, 1e+20, 1e+21], "seebeck_coefficient_microvolt_per_K": {"300 K": [-755, -557, -358, -158], "600 K": [-799, -601, -402, -201], "900 K": [-823, -625, -426, -226]}, "seebeck_coefficient_with_scattering_by_density_of_states_microvolt_per_K": {"300 K": [-763, -564, -366, -165], "600 K": [-800, -602, -403, -200], "900 K": [-820, -622, -423, -221]}, "seebeck_coefficient_by_axis_microvolt_per_K": {"a": {"300 K": [-797, -599, -400, -196], "600 K": [-837, -638, -440, -237], "900 K": [-864, -666, -467, -267]}, "b": {"300 K": [-749, -551, -352, -151], "600 K": [-791, -593, -394, -193], "900 K": [-812, -614, -415, -214]}, "c": {"300 K": [-729, -530, -332, -135], "600 K": [-775, -577, -378, -178], "900 K": [-798, -601, -402, -202]}}, "conductivity_over_relaxation_time_1e18_per_ohm_m_s": {"300 K": [0.01, 0.1, 1.0, 10], "600 K": [0.0095, 0.095, 0.95, 9.3], "900 K": [0.0084, 0.084, 0.84, 8.1]}, "conductivity_over_relaxation_time_by_axis_1e18_per_ohm_m_s": {"a": {"300 K": [0.0041, 0.041, 0.42, 4.7], "600 K": [0.0052, 0.052, 0.53, 5.5], "900 K": [0.0056, 0.056, 0.56, 5.7]}, "b": {"300 K": [0.027, 0.27, 2.6, 25], "600 K": [0.023, 0.23, 2.3, 22], "900 K": [0.019, 0.19, 1.9, 18]}, "c": {"300 K": [0.00044, 0.0044, 0.043, 0.38], "600 K": [0.00033, 0.0033, 0.033, 0.3], "900 K": [0.00026, 0.0026, 0.026, 0.24]}}, "undoped_seebeck_coefficient_microvolt_per_K": {"900 K": 265}, "undoped_seebeck_coefficient_with_scattering_by_density_of_states_microvolt_per_K": {"900 K": 730}, "undoped_seebeck_coefficient_by_axis_microvolt_per_K": {"a": {"900 K": 285}, "b": {"900 K": 212}, "c": {"900 K": 962}}, "undoped_conductivity_over_relaxation_time_1e18_per_ohm_m_s": {"900 K": 0.00014}, "undoped_conductivity_over_relaxation_time_by_axis_1e18_per_ohm_m_s": {"a": {"900 K": 9.6e-05}, "b": {"900 K": 0.00032}, "c": {"900 K": 2.1e-05}}, "undoped_carriers_of_each_sign_per_cm3": {"900 K": 6600000000000000.0}, "fermi_level_above_the_conduction_band_bottom_eV": {"300 K": [-0.18, -0.12, -0.06, 0.02], "600 K": [-0.39, -0.27, -0.15, -0.02], "900 K": [-0.61, -0.44, -0.26, -0.06]}, "conductivity_mass_in_electron_masses": {"300 K": [2.7, 2.7, 2.7, 2.8], "600 K": [3.0, 3.0, 3.0, 3.0], "900 K": [3.3, 3.3, 3.4, 3.5]}, "seebeck_mass_in_electron_masses": {"300 K": [7.6, 7.6, 7.5, 6.5], "600 K": [5.3, 5.3, 5.3, 4.9], "900 K": [4.3, 4.3, 4.3, 4.0]}, "highest_power_factor_over_relaxation_time_1e10_W_per_m_K2_s": {"300 K": 26, "600 K": 38, "900 K": 42}, "doping_at_that_power_factor_per_cm3": {"300 K": 8e+20, "600 K": 1e+21, "900 K": 1e+21}, "seebeck_coefficient_at_that_power_factor_microvolt_per_K": {"300 K": -178, "600 K": -201, "900 K": -226}, "gap_of_these_bands_eV": 1.88}, "structure": {"cell": {"a": 5.588, "b": 6.104, "c": 7.448}, "sites": [["Cu", "4c", 0.25, 0.25, 0.25], ["V", "4e", 0, 0.25, 0.711], ["O", "8h", 0, 0.057, 0.2327], ["O", "8i", 0.2406, 0.25, 0.5796]], "relaxed_in": "r²SCAN+rVV10", "starting_structure": "a calculated one from the Alexandria database"}, "ground_state": {"method": "r²SCAN+rVV10", "program": "dft", "energy_above_hull_meV_per_atom": 83, "magnetic_order": "none"}, "notes_on_the_results": {"notes": ["The bands are r²SCAN's, corrected by a fit to HSE06's own levels at 42 k-points. Near the edges the fit misses a point that is left out of it by about 7 meV, on average.", "The bands have a gap of 1.88 eV, against a gap of 0.47 eV in r²SCAN with spin–orbit coupling.", "Within 0.3 eV of their bottom, the conduction bands have minima at the zone-boundary point k = (0, 0.5, 0.5) (one valley). Here k is in the reciprocal axes of the conventional cell. Valleys with a barrier of under 15 meV between them count as one.", "The undoped values hang on the gap, and the coefficient above all on the assumption that electrons and holes have the same relaxation time. At 900 K they hold only for a perfect crystal, since a real one's defects can outnumber so few carriers. At 900 K the coefficient can be tens of μV/K off, since the sums count no state over 18 kT from the Fermi level. At 300 and 600 K the gap is too wide for the sums to give them.", "The values without an axis are for grains of all orientations side by side. It can conduct under 5% as well along c as it does at best, so the coefficient there is of little use.", "The highest power factor is sought among the dopings of 10¹⁷ to 10²¹ per cm³ that give the coefficient the carriers' own sign, and leave the Fermi level within 0.5 eV of the gap. At 600 and 900 K it is still rising at one of those limits.", "The remaining notes are on the crystal's structure and ground state.", "Learned potentials relaxed some other structures of this formula and put them higher, and DFT didn't calculate them, so one may still be lower.", "In r²SCAN+rVV10, a gap as narrow as this crystal's is often half the real one, or less."]}, "run_times": {"this_property": ["r²SCAN single point, 2 runs (12 atoms): 6 s (4×4×4 k-mesh) and 10 s (288 k-points) on 4 vCPUs (AMD EPYC).", "r²SCAN single point with band energies (12 atoms, 192 k-points, bands at 177 k-points): 8 s on 16 vCPUs (AMD EPYC).", "r²SCAN single point with band energies, 2 runs (12 atoms, 192 k-points): 8 s (bands at 10 k-points) and 9 s (bands at 14 k-points) on 4 vCPUs (AMD EPYC).", "r²SCAN+SOC single point with band energies, 6 runs (12 atoms, 144 k-points): from 9 s (bands at 8 k-points) to 22 s (bands at 123 k-points) on 16 vCPUs (AMD EPYC), summing to 92 s.", "Gaussian-process model of a hybrid's correction to the bands, 3 runs: 1 to 2 s each on 4 vCPUs (Intel Xeon), summing to 5 s.", "HSE06+SOC single point with band energies, 2 runs (12 atoms, 3×3×3 k-mesh, light settings): 47 s (bands at 15 k-points) and 58 s (bands at 19 k-points) on 16 vCPUs (AMD EPYC).", "BoltzTraP2, band interpolation and Boltzmann transport (12 atoms, 8 bands, 292 irreducible k-points): 7 s on 4 vCPUs (Intel Xeon).", "BoltzTraP2, band interpolation and search for valleys (12 atoms, 8 bands, 292 irreducible k-points): 4 s on 4 vCPUs (Intel Xeon).", "Together these used 58 vCPU-minutes."]}}